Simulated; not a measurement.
{"formula": "Pd4PtCu5", "space_group": "P4/mmm", "property": "relaxed structure and formation energy", "method": {"name": "r²SCAN", "program": "dft", "known_error": "On alloys and other crystals with few anions or none in our tests, it missed measured formation enthalpies by 0.05 eV per atom and volumes by 1.5% on average. Its competing phases and elements may have used any of our builds. Put on one zero, their energies agreed within 0.13 meV per atom in nine of ten, but about one magnetic run in fifty ended in another state."}, "notes": ["A learned potential took the relaxation's first steps, and DFT finished it. No distortion of lower symmetry was looked for, except any that an order of spins or orbitals brings, so the crystal may be unstable against one.", "The values with spin–orbit coupling rest on a further run, with no atom moved. All the others leave it out.", "The hull is built from a list of measured and predicted phases of these elements, in the same method. Most of those were relaxed by a learned potential and then loosely by DFT, which in a few left the potential's cell as it was.", "In our tests the cohesive energies of 22 transition metals missed by 0.4 eV per atom on average, and a compound carries its elements' errors in proportion.", "The states at the Fermi level are averaged over about 0.1 eV.", "A label such as Pd1 counts that element's sites, in the structure's order.", "The formation energy is relative to fcc Pd (ferromagnetic in r²SCAN, unlike the real metal; the moments lower that metal by about 10 meV per Pd atom), fcc Pt and fcc Cu.", "Our list of phases has no other structure of this formula, so none was compared."], "structure": {"cell": {"a": 2.97, "c": 15.031}, "sites": [["Pd", "2g", 0, 0, 0.2013], ["Pd", "2g", 0, 0, 0.4004], ["Pt", "1a", 0, 0, 0], ["Cu", "1d", 0.5, 0.5, 0.5], ["Cu", "2h", 0.5, 0.5, 0.1011], ["Cu", "2h", 0.5, 0.5, 0.3009]], "relaxed_in": "r²SCAN", "before_relaxation": {"source": "a calculated one from the Alexandria database", "space_group": "P4/mmm", "cell": {"a": 3.001, "c": 15.279}, "sites": [["Pd", "2g", 0, 0, 0.2011], ["Pd", "2g", 0, 0, 0.4002], ["Pt", "1a", 0, 0, 0], ["Cu", "1d", 0.5, 0.5, 0.5], ["Cu", "2h", 0.5, 0.5, 0.1005], ["Cu", "2h", 0.5, 0.5, 0.3009]]}}, "values": {"formation_energy_eV_per_atom": -0.126, "energy_above_hull_meV_per_atom": 10, "cohesive_energy_eV_per_atom": 4.28, "band_gap_eV": 0.0, "states_at_fermi_level_per_eV_per_atom": 0.68, "unenhanced_sommerfeld_coefficient_mJ_per_K2_per_mol_of_atoms": 1.6, "density_g_per_cm3": 11.76, "volume_Å3_per_atom": 13.26, "magnetic_order": "none", "formation_energy_with_spin_orbit_eV_per_atom": -0.123, "band_gap_with_spin_orbit_eV": 0.0, "states_at_fermi_level_with_spin_orbit_per_eV_per_atom": 0.66, "dimensions_of_bonding": 3, "is_polar": false, "nearest_neighbours_Å": {"Pd–Cu": 2.58, "Pt–Cu": 2.59}, "neighbours": {"Pd1": "8 Cu at 2.58 Å, 5 Pd (4 at 2.97 and 1 at 2.99 Å) and 1 Pt at 3.03 Å", "Pd2": "8 Cu at 2.58 Å and 6 Pd (4 at 2.97 and 2 at 2.99 Å)", "Pt": "8 Cu at 2.59 Å, 4 Pt at 2.97 Å and 2 Pd at 3.03 Å", "Cu1": "8 Pd at 2.58 Å and 6 Cu (4 at 2.97 and 2 at 2.99 Å)", "Cu2": "4 Pd at 2.58 Å, 4 Pt at 2.59 Å and 6 Cu (4 at 2.97, 1 at 3.00 and 1 at 3.04 Å)", "Cu3": "8 Pd at 2.58 Å and 6 Cu (4 at 2.97, 1 at 2.99 and 1 at 3.00 Å)"}, "lowest_mixture_of_other_formulas": [{"formula": "PdCu", "space_group": "Pm-3m", "share_of_atoms": 0.8, "formation_energy_eV_per_atom": -0.124, "structure_is_from": "the Materials Project"}, {"formula": "PtCu", "space_group": "R-3m", "share_of_atoms": 0.2, "formation_energy_eV_per_atom": -0.184, "structure_is_from": "the Materials Project"}], "energy_above_that_mixture_meV_per_atom": 10}, "notes_on_the_results": {"notes": ["The relaxed crystal is itself among the listed phases, one from Alexandria.", "No lower state came from starting with parallel or opposed spins."]}, "run_times": {"relaxation_and_ground_state": ["The learned potential PET-MAD, first guess at the structure, which DFT may not use (10 atoms): 10 s on 4 vCPUs (AMD EPYC).", "r²SCAN single point, 6 runs (10 atoms): from 13 s (64 k-points, spin-polarised) to 23 s (288 k-points, spin-polarised, light settings) on 4 vCPUs (AMD EPYC), summing to 1.8 min.", "r²SCAN single point, 4 runs (20 atoms, 144 k-points, spin-polarised, light settings): 13 to 20 s each on 16 vCPUs (AMD EPYC), summing to 61 s.", "r²SCAN relaxation (10 atoms, 324 k-points, 5 steps): 10 s on 16 vCPUs (AMD EPYC).", "r²SCAN single point with band energies (10 atoms, 507 k-points, bands at 169 k-points): 12 s on 16 vCPUs (AMD EPYC).", "r²SCAN single point with density of states (10 atoms, 162 k-points, 1,296-point k-mesh for the density of states): 23 s on 4 vCPUs (AMD EPYC).", "r²SCAN+SOC single point with density of states (10 atoms, 162 k-points, 1,296-point k-mesh for the density of states): 26 s on 16 vCPUs (AMD EPYC).", "Together these used 39 vCPU-minutes."]}}